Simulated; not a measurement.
{"step": "Rh(acac)(cod)* → Rh(CH3C(O)CHC(CH2)O)(cod)* + H*", "abbreviations": {"acac": "acetylacetonate, C5H7O2", "cod": "1,5-cyclooctadiene, C8H12"}, "face": "Rh(111)", "about": "Part of a network of reactions for the thermal atomic layer deposition of Rh on itself. The slab was cut from the crystal at rev-vdW-DF2's lattice (a = 3.811 Å), and is 6.6 Å thick, with its lowest 50% of atoms held. In rev-vdW-DF2's tests of this slab with Cl, CO and an adatom, a finer k-mesh than the energies' moved an energy of adsorption by up to 0.01 eV (0.6%), a wider cell (where the site was the same) by 0.04 eV (2.1%), and more held layers by 0.06 eV (3.0%), where the percentages are of those energies' mean size. The clean slab has no moment in rev-vdW-DF2, but r²SCAN+rVV10 has a magnetic state that is 3 meV an atom lower, which isn't used.", "method": "Plane-wave PAW DFT in our DFT code. rev-vdW-DF2 made the structures and vibrations, from starts that learned potentials proposed, and r²SCAN+rVV10, optB88-vdW and RPBE are single points on those structures. optB88-vdW is close kin to rev-vdW-DF2, so their agreement shows little, and RPBE has no dispersion, so it binds large fragments too weakly. A star marks what is adsorbed. Each fragment is alone in its cell on a clean face, where a film that grows is crowded and rough. Energies are electronic, with no zero-point energy unless they say so. The slab is Rh100, with its lowest 50 atoms held, in a cell of 1.57 nm² by 25 Å, with a dipole correction. Its k-mesh is 2×2 shifted for structures and 3×3 for energies, which are extrapolated from a Gaussian smearing of 0.2 eV. Each energy had a search for lower electronic states. rev-vdW-DF2's also tested for a magnet, and the other methods have spin only where it found one. Wavenumbers are with the slab held still, so by the reduced mass the stretch of a bond to one of its atoms is too low, by up to about half where that atom is much the lighter. Reactants and products are each at their lowest found, and apart, from runs that aren't among those timed here. For a metal complex that any cycle doses, a whole silane, H2, O2, O3 and N2O, that is only among the forms in which it lands from the gas. Free molecules and solids were relaxed in rev-vdW-DF2 too, in cells and meshes of their own, and each method has one cutoff for them and the slab. Atoms count as bonded within 1.22 times the sum of their covalent radii plus 0.1 Å, and hollows of different stacking aren't told apart.", "search": "The learned potential PET-MAD began 18 scans and 40 guesses with the bonds half made, and refined the lowest, which it also tried at 24 other places. Another learned potential climbed from 32 copies of the lowest tops. DFT tried 2 of the lowest paths, and a lower one may exist. Moves between sites and conformers are taken to be faster than the step. One calculator jumped between all these structures, which is the likely cause of any warning on its trajectory's energy.", "known_errors": ["Against 15 barriers of small molecules on Ru, Rh, Ir and NiAl, derived from measurements (three are those of functionals that match molecular beams, one of them RPBE), the mean absolute error was 0.41 eV (46% of the mean size) in rev-vdW-DF2, 0.50 (55%) in r²SCAN+rVV10, 0.35 (39%) in optB88-vdW and 0.16 (18%) in RPBE. On average rev-vdW-DF2 put the 7 from the gas 0.56 eV (77%) too low, the 5 splittings on the surface 0.29 eV (31%) too low and the 3 recombinations 0.28 eV (22%) too high. In rev-vdW-DF2, 29 differences between them of over 0.2 eV (0.87 on average) were 58% off, and 86% had the right sign. So rev-vdW-DF2 missed our pass mark (0.2 eV and 25%, with differences under 50% off and 85% right in sign). RPBE met it. Trends between faces are barely tested. No measured case had a halogen, a precursor or a large ligand, or was on Mo or a silicide.", "In all 26 whole reactions that were checked against tabulated enthalpies (of metal halides, carbonyls and RuO₄), all four methods put the way from the gaseous precursor to the film too far uphill, by a mean 1.6 to 1.9 eV a molecule (47% to 57% of the mean size). Their spread doesn't show this error, and how it's shared among the steps is unknown.", "A random 162 steps were searched again on PET-MAD alone, about three times as hard and from another seed. In rev-vdW-DF2 its top was over 0.1 eV lower (about 14% of a typical barrier) in 24, and that much higher in 11. Only 10 of the lower ones were converged saddles that lead to the products, and those were at most 0.5 eV lower.", "As a test of the program alone, VASP made r²SCAN+rVV10 single points on the same structures for 1099 steps of smaller fragments without spin. Its barriers differed from our DFT code's by a mean 0.004 eV (0.6% of their mean size), and by at most 0.03."], "outcome": "The top is a saddle that was converged on DFT's forces, with a negative curvature along its mode. DFT relaxations from its two sides gave the structures before and after it. Those could stop at 0.05 eV/Å, so either may be a shelf and no true minimum.", "top_above_the_reactants_eV": {"rev-vdW-DF2": 0.44, "r²SCAN+rVV10": 0.38, "optB88-vdW": 0.55, "RPBE": 0.55, "range": "0.17 eV, 35% of their mean size (0.17 eV without RPBE)"}, "top_above_the_free_molecule_eV": {"rev-vdW-DF2": -2.24, "r²SCAN+rVV10": -2.99, "optB88-vdW": -2.2, "RPBE": 1.06, "range": "4.05 eV, 191% of their mean size (0.79 eV without RPBE)", "signs": "differ, but only by RPBE's"}, "reaction_energy_eV": {"rev-vdW-DF2": -0.3, "r²SCAN+rVV10": -0.43, "optB88-vdW": -0.22, "RPBE": -0.17, "range": "0.26 eV, 93% of their mean size (0.21 eV without RPBE)", "signs": "agree"}, "rates": {"about": "By transition-state theory, at kT/h over the highest in free energy of the top and the two sides, with no tunnelling, diffusion or count of equivalent paths. Where two fragments meet, a constant is per site, and is to be multiplied by both coverages. The adsorbate's atoms vibrate harmonically on a rigid slab, with imaginary modes and those under 50 cm⁻¹ raised to that, which understates the entropy of what is loosely bound.", "°C": [200, 300, 400], "forward": {"rev-vdW-DF2_zero_point_change_to_the_top_eV": -0.15, "rev-vdW-DF2_prefactor_over_the_top_at_300_°C_per_s": "4.9e+12", "log10_rate_constant_per_s": {"rev-vdW-DF2": [9.5, 10.1, 10.5], "r²SCAN+rVV10": [10.1, 10.6, 11.0], "optB88-vdW": [8.4, 9.2, 9.8], "RPBE": [8.3, 9.1, 9.7], "range": [1.8, 1.5, 1.3], "range_without_RPBE": [1.7, 1.4, 1.2]}}, "backward": {"rev-vdW-DF2_zero_point_change_to_the_top_eV": -0.02, "rev-vdW-DF2_prefactor_over_the_top_at_300_°C_per_s": "9.7e+12", "log10_rate_constant_per_s": {"rev-vdW-DF2": [5.3, 6.7, 7.7], "r²SCAN+rVV10": [4.5, 6.1, 7.1], "optB88-vdW": [5.0, 6.5, 7.5], "RPBE": [5.5, 6.8, 7.8], "range": [1.0, 0.7, 0.7], "range_without_RPBE": [0.8, 0.6, 0.6]}}, "from_the_gas": {"about": "Of an ideal gas that is trapped at every collision, and then either leaves or takes this step, on 15 sites a nm².", "collisions_per_site_and_s_at_10_Pa": [4600.0, 4200.0, 3800.0], "log10_chance_per_collision": {"rev-vdW-DF2": [0.0, 0.0, 0.0], "r²SCAN+rVV10": [0.0, 0.0, 0.0], "optB88-vdW": [0.0, 0.0, 0.0], "RPBE": [-17.1, -15.3, -14.1], "range": [17.1, 15.3, 14.1], "range_without_RPBE": [0.0, 0.0, 0.0]}}}, "in_rev-vdW-DF2": {"apart": {"Rh(acac)(cod)*": "Rh to 2 Rh; C to 1 Rh (×3); O to 1 Rh (×2)", "Rh(CH3C(O)CHC(CH2)O)(cod)*": "Rh to 2 Rh; C to 1 Rh (×4); O to 1 Rh (×2)", "H*": "H to 3 Rh"}, "along_the_path": {"before": {"eV_against_the_top_on_the_structures_mesh": -0.45, "parting_C11–H13_Å": 1.1, "bonded": "Rh to 2 Rh; C to 1 Rh (×3); O to 1 Rh (×2)"}, "top": {"eV_against_the_top_on_the_structures_mesh": 0.0, "parting_C11–H13_Å": 1.4, "bonded": "Rh to 2 Rh; C to 1 Rh (×4); O to 1 Rh (×2); H to 1 Rh"}, "after": {"eV_against_the_top_on_the_structures_mesh": -0.45, "parting_C11–H13_Å": 2.24, "bonded": "Rh to 1 Rh; C to 1 Rh (×4); O to 1 Rh (×2); H to 3 Rh"}}, "at_the_top": {"bonds_to_the_slab_Å": {"Rh1–Rh(s)": [3.02, 3.09], "C6–Rh(s)": [2.23], "O7–Rh(s)": [2.13], "C8–Rh(s)": [2.15], "C10–Rh(s)": [2.21], "C11–Rh(s)": [2.27], "H13–Rh(s)": [1.75], "O15–Rh(s)": [2.15]}, "own_bonds_Å": {"C2–C6": 1.51, "Rh1–O7": 2.1, "C6–O7": 1.36, "C6–C8": 1.44, "C8–C10": 1.46, "C10–C11": 1.46, "C11–H13": 1.4, "Rh1–O15": 2.12, "C10–O15": 1.35, "Rh1–C16": 2.13, "Rh1–C18": 2.12, "C16–C18": 1.41, "C18–C20": 1.52, "C20–C23": 1.54, "Rh1–C26": 2.11, "C23–C26": 1.51, "Rh1–C28": 2.14, "C26–C28": 1.41, "C28–C30": 1.52, "C16–C33": 1.51, "C30–C33": 1.54}, "bader_charge_e": -0.28, "bader_charges_e": {"Rh1": 0.64, "C2": 0.02, "C6": 0.52, "O7": -1.03, "C8": -0.08, "C10": 0.54, "C11": -0.08, "O15": -1.04, "C16": -0.08, "C18": -0.07, "C20": 0.05, "C23": 0.06, "C26": -0.07, "C28": -0.09, "C30": 0.04, "C33": 0.04}, "work_function_eV": {"clean": 5.42, "with_it": 4.02}, "d_band_centre_of_the_bonded_atoms_when_clean_eV": -1.77, "largest_move_of_a_slab_atom_Å": 0.23, "wavenumbers_cm-1": "693i 45 55 74 76 89 98 124 156 168 185 191 235 240 246 252 267 279 301 321 335 372 379 390 393 403 428 450 480 499 512 538 566 603 662 669 686 766 780 804 812 817 849 852 859 865 874 897 946 958 962 978 984 991 1000 1048 1055 1060 1074 1103 1132 1150 1168 1190 1210 1212 1224 1255 1258 1266 1283 1297 1316 1337 1345 1350 1370 1389 1395 1408 1419 1423 1429 1444 1453 1462 1494 2722 2869 2887 2898 2900 2904 2916 2923 2939 2950 2954 2989 2999 3015 3018 3024 3036 3082", "structure_Å": "Rh1 0.00 0.00 2.74; C2 -4.18 -0.08 2.87; H3 -4.48 -1.04 2.41; H4 -3.93 -0.29 3.93; H5 -5.03 0.61 2.83; C6 -2.95 0.48 2.20; O7 -1.95 -0.44 2.11; C8 -2.76 1.90 2.22; H9 -3.60 2.48 2.63; C10 -1.50 2.64 2.13; C11 -1.47 4.07 2.46; H12 -2.35 4.46 2.97; H13 -1.41 5.00 1.41; H14 -0.52 4.39 2.89; O15 -0.32 1.99 2.10; C16 2.05 0.40 3.17; H17 2.39 1.20 2.50; C18 1.24 0.77 4.27; H19 0.96 1.82 4.36; C20 1.20 -0.05 5.56; H21 1.14 0.62 6.42; H22 2.14 -0.62 5.66; C23 -0.01 -1.01 5.56; H24 0.16 -1.85 6.25; H25 -0.89 -0.47 5.93; C26 -0.32 -1.52 4.17; H27 -1.36 -1.85 4.03; C28 0.61 -2.00 3.22; H29 0.20 -2.67 2.45; C30 2.10 -2.14 3.45; H31 2.48 -2.94 2.78; H32 2.28 -2.50 4.48; C33 2.90 -0.85 3.18; H34 3.75 -0.74 3.88; H35 3.38 -0.94 2.17; Rh(s) -0.29 1.43 0.02; Rh(s) 0.99 -0.92 0.04; Rh(s) -3.15 1.38 0.17; Rh(s) -1.72 -0.92 0.06; Rh(s) -1.71 3.74 0.23"}}, "notes": ["Rh(acac)(cod)* is taken as it lands from the gas, with no full bond from its Rh to the slab. A form with one may be much lower, and may be the one in which it lands on another face.", "Whatever has over nine atoms other than H is in a wider cell than the rest. Each energy is taken against its own cell's clean slab.", "In RPBE the reactant lies above the free molecule at this structure, so that method's rates here mean little."], "run_times": ["a search for a fragment's poses with the learned potential PET-MAD (135 atoms): 2,110 s on 16 vCPUs (AMD EPYC).", "a search for a step's saddles with the learned potential PET-MAD (135 atoms): 1,804 s on 16 vCPUs (AMD EPYC).", "rev-vdW-DF2 search for a saddle and its ends in our DFT code, with the learned potential PET-MAD choosing the steps (135 atoms): 2,175 s on 16 vCPUs (AMD EPYC).", "rev-vdW-DF2 relaxation of a slab in our DFT code (100 atoms): 59 s on 16 vCPUs (AMD EPYC).", "rev-vdW-DF2 single point on a slab in our DFT code, with a search for lower electronic states, 3 runs (100 to 135 atoms): 37 to 1,161 s each on 16 vCPUs (AMD EPYC).", "r²SCAN+rVV10 single point on a slab in our DFT code, with a search for lower electronic states, 2 runs (100 to 135 atoms): 352 to 613 s each on 16 vCPUs (AMD EPYC).", "optB88-vdW single point on a slab in our DFT code, with a search for lower electronic states, 2 runs (100 to 135 atoms): 75 to 190 s each on 16 vCPUs (AMD EPYC).", "RPBE single point on a slab in our DFT code, with a search for lower electronic states, 2 runs (100 to 135 atoms): 57 to 150 s each on 16 vCPUs (AMD EPYC).", "searches for saddles and their ends with a learned potential, and not DFT (135 atoms): 21 s on one shared H100.", "rev-vdW-DF2 force constants of an adsorbate by finite differences in our DFT code, 6 runs (135 atoms): 1,384 to 2,522 s each on 16 vCPUs (AMD EPYC, Intel Xeon)."]}